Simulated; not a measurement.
{"formula": "Y3C", "space_group": "Immm", "property": "relaxed structure and formation energy", "method": {"name": "r²SCAN+rVV10", "program": "dft", "known_error": "On layered crystals in our tests, it missed measured formation enthalpies by 0.08 eV per atom and volumes by 1.9% on average. Its competing phases and elements may have used one too. Put on one zero, their energies agreed within 0.13 meV per atom in nine of ten, but about one magnetic run in fifty ended in another state."}, "notes": ["A learned potential took the relaxation's first steps, and DFT finished it. No distortion of lower symmetry was looked for, except any that an order of spins or orbitals brings, so the crystal may be unstable against one.", "The hull is built from a list of measured and predicted phases of these elements, in the same method. Most of those were relaxed by a learned potential and then loosely by DFT, which in a few left the potential's cell as it was.", "In our tests the cohesive energies of 22 transition metals missed by 0.4 eV per atom on average, and a compound carries its elements' errors in proportion.", "The states at the Fermi level are averaged over about 0.1 eV.", "A label such as Y1 counts that element's sites, in the structure's order.", "Our list of phases has no other structure of this formula, so none was compared.", "r²SCAN+rVV10 can give a metal moments that are too large, or that the real one lacks, and can choose the wrong order."], "structure": {"cell": {"a": 3.63, "b": 5.02, "c": 11.316}, "sites": [["Y", "2a", 0, 0, 0], ["Y", "4i", 0, 0, 0.3515], ["C", "2d", 0.5, 0, 0.5]], "relaxed_in": "r²SCAN+rVV10", "before_relaxation": {"source": "a calculated one from the Alexandria database", "space_group": "Immm", "cell": {"a": 3.602, "b": 5.033, "c": 11.342}, "sites": [["Y", "2a", 0, 0, 0], ["Y", "4i", 0, 0, 0.3505], ["C", "2d", 0.5, 0, 0.5]]}}, "values": {"formation_energy_eV_per_atom": -0.27, "energy_above_hull_meV_per_atom": 51, "cohesive_energy_eV_per_atom": 5.46, "band_gap_eV": 0.0, "states_at_fermi_level_per_eV_per_atom": 0.65, "unenhanced_sommerfeld_coefficient_mJ_per_K2_per_mol_of_atoms": 1.52, "density_g_per_cm3": 4.49, "volume_Å3_per_atom": 25.77, "magnetic_order": "antiferromagnetic", "kind_of_order_is_decided_in_this_method": true, "net_moment_μB_per_formula_unit": 0.0, "dimensions_of_bonding": 2, "is_polar": false, "nearest_neighbours_Å": {"Y–C": 2.47}, "neighbours": {"Y1": "2 C at 2.51 Å (180° apart) and 10 Y (8 at 3.52 and 2 at 3.63 Å)", "Y2": "2 C at 2.47 Å (94° apart) and 7 Y (1 at 3.36, 4 at 3.52 and 2 at 3.63 Å)", "C": "6 Y (4 at 2.47 and 2 at 2.51 Å) [CY₆ octahedron, angles 86 to 94°]"}, "lowest_mixture_of_other_formulas": [{"formula": "Y2C", "space_group": "R-3m", "share_of_atoms": 0.75, "formation_energy_eV_per_atom": -0.428, "structure_is_from": "the Materials Project"}, {"formula": "Y", "share_of_atoms": 0.25}], "energy_above_that_mixture_meV_per_atom": 51}, "notes_on_the_results": {"notes": ["The strongest bonds, judged by their lengths, form layers, and the shortest contact between those is Y–Y at 3.86 Å.", "The formation energy is relative to hcp Y (ferromagnetic in r²SCAN+rVV10, unlike the real metal; the moments lower it by about 40 meV per atom) and graphite.", "The relaxed crystal is itself among the listed phases, one from Alexandria."]}, "run_times": {"relaxation_and_ground_state": ["The learned potential PET-MAD, first guess at the structure, which DFT may not use (4 atoms): 10 s on 4 vCPUs (Intel Xeon).", "r²SCAN+rVV10 single point, 6 runs (4 atoms): from 5 s (96 k-points, spin-polarised) to 12 s (576 k-points, spin-polarised, light settings) on 4 vCPUs (AMD EPYC), summing to 48 s.", "r²SCAN+rVV10 single point, 5 runs (8 atoms, spin-polarised): from 7 s (240 k-points, light settings) to 18 s (288 k-points, light settings) on 16 vCPUs (AMD EPYC), summing to 67 s.", "r²SCAN+rVV10 relaxation, 5 runs: from 10 s (4 atoms, 432 k-points, spin-polarised, 5 steps) to 32 s (4 atoms, 1,944 k-points, spin-polarised, 5 steps) on 16 vCPUs (AMD EPYC), summing to 86 s.", "r²SCAN+rVV10 relaxation (4 atoms, 432 k-points, 5 steps): 9 s on 4 vCPUs (AMD EPYC).", "r²SCAN+rVV10 single point with band energies (8 atoms, 420 k-points, bands at 210 k-points, spin-polarised): 18 s on 16 vCPUs (AMD EPYC).", "Together these used 50 vCPU-minutes."]}}